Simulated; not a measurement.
{"formula": "C18H12CuN2O2", "space_group": "P2_1/c", "property": "Bader charges", "method": {"name": "r²SCAN+rVV10, with Bader's analysis of the density", "program": "our DFT code", "known_error": "In our tests on over 100 crystals, our DFT code's and VASP's mean charges of an element differed by 0.01 e in the median, and by about 0.3 e at most, in perchlorates, where our DFT code's match a calculation with all the electrons."}, "notes": ["Sites are numbered by element in the order of the structure's list, and are given only where an element's atoms differ by 0.05 e or more.", "A Bader charge is not an oxidation state: in a salt it's usually smaller, and in an alloy it also counts how the atoms share the space.", "Our own script averages the atoms' charges, and gives any maximum of the density on a bond between two like atoms of a non-metal or metalloid to those atoms.", "The remaining notes are on the crystal's structure and ground state.", "r²SCAN binds monovalent Cu in oxides too weakly against divalent Cu and the metal, by about 0.1 eV for each Cu atom in our test against measurement. So it makes Cu₂O unstable against CuO and Cu, though the real one is stable.", "Without a U, the gap in r²SCAN+rVV10 of a compound with moments on an open d shell can be several times too narrow.", "r²SCAN+rVV10 can choose the wrong magnetic order, or give one to a crystal that really has none."], "caution": "The crystal's structure or ground state is in some doubt; see the notes after the results.", "values": {"mean_charges_e": {"N": -1.33, "H": 0.07, "Cu": 1.14, "C": 0.17, "O": -1.2}, "charges_of_unlike_sites_e": {"H1": 0.11, "H2": 0.11, "H3": 0.04, "H4": 0.05, "H5": 0.06, "H6": 0.04, "C1": 0.56, "C2": 0.73, "C3": 0.46, "C4": -0.03, "C5": -0.05, "C6": -0.01, "C7": -0.04, "C8": -0.05, "C9": -0.03}, "mean_basin_volumes_Å3": {"N": 11.9, "H": 6.5, "Cu": 11.5, "C": 10.1, "O": 14.9}}, "structure": {"cell": {"a": 9.912, "b": 5.032, "c": 15.077, "beta": 119.99}, "sites": [["N", "4e", 0.1225, 0.2271, 0.962], ["H", "4e", 0.0619, 0.0806, 0.8201], ["H", "4e", 0.2297, 0.0989, 0.2925], ["H", "4e", 0.2363, 0.5907, 0.263], ["H", "4e", 0.3899, 0.7292, 0.9305], ["H", "4e", 0.4176, 0.5865, 0.7542], ["H", "4e", 0.4617, 0.576, 0.6076], ["Cu", "2a", 0, 0, 0], ["C", "4e", 0.1323, 0.2267, 0.8778], ["C", "4e", 0.1784, 0.1014, 0.6219], ["C", "4e", 0.2043, 0.0925, 0.5368], ["C", "4e", 0.2282, 0.0928, 0.3638], ["C", "4e", 0.2568, 0.586, 0.1989], ["C", "4e", 0.3047, 0.5963, 0.0297], ["C", "4e", 0.3144, 0.5888, 0.9395], ["C", "4e", 0.358, 0.7293, 0.6927], ["C", "4e", 0.3837, 0.7216, 0.6108], ["O", "4e", 0.0813, 0.2213, 0.121]], "relaxed_in": "r²SCAN+rVV10", "starting_structure": "a measured one from the Crystallography Open Database"}, "ground_state": {"method": "r²SCAN+rVV10", "program": "our DFT code", "energy_above_hull_meV_per_atom": 205, "magnetic_order": "ferromagnetic", "kind_of_order_is_decided_in_this_method": false}, "notes_on_the_results": {"notes": ["The remaining notes are on the crystal's structure and ground state.", "The magnetic order is undecided, since the lowest states are too close to rank with confidence."]}, "run_times": {"this_property": ["Our DFT code, r²SCAN+rVV10 single point with Bader charges (70 atoms, 60 k-points, spin-polarised): 63 s on 16 vCPUs (AMD EPYC)."]}}